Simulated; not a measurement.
{"formula": "W18O49", "space_group": "P2/m", "property": "magnetic ground state among collinear orders", "method": {"name": "r²SCAN+U (U = 3 eV on W)", "program": "dft", "known_error": "On oxides and halides with a U in our tests, it told rightly whether a magnet has a net moment or is an antiferromagnet in 158 of 184, missed measured ordered moments by 0.3 μB on average, and gave an order to 10 of 11 that really have none. Its competing phases and elements may have used one too. Put on one zero, their energies agreed within 0.13 meV per atom in nine of ten, but about one magnetic run in fifty ended in another state."}, "notes": ["The moments are spins alone, and a site's is that within a sphere whose radius is about 0.4 of its atom's shortest bond. That holds only a third to three quarters of a 4d or 5d ion's spin.", "A label such as W2 counts that element's sites, in the structure's order.", "A U can give moments to a compound with one d electron that really has none, as it does the metal SrVO₃, and VO₂, whose ions really pair."], "caution": "Some of these results are doubtful; see the notes after them.", "values": {"magnetic_order": "antiferromagnetic", "kind_of_order_is_decided_in_this_method": true, "net_moment_μB_per_formula_unit": 0.0, "site_moments_μB": {"W2": [0.51, -0.51], "W3": [0.12, -0.12], "W4": [0.16, -0.16], "W5": [0.26, -0.26], "W6": [0.05, -0.05], "W7": [0.45, -0.45], "W9": [0.08, -0.08], "O9": [0.08, -0.08], "O10": [0.09, -0.09], "O15": [0.04, -0.04], "O16": [0.04, -0.04], "O18": [0.09, -0.09], "O21": [0.08, -0.08], "O23": [0.09, -0.09]}, "list_of_orders": [{"order": "spins opposed in all of the W2–W2 pairs at 2.62 Å, all of the W3–W3 pairs at 3.77 Å, none of the W7–W7 pairs at 3.79 Å and none of the W5–W7 pairs at 5.86 Å", "energy_meV_per_magnetic_atom": -6.7}, {"order": "parallel spins (0.4 μB on only half of the W)", "energy_meV_per_magnetic_atom": 0}, {"order": "spins opposed in all of the W2–W2 pairs at 2.62 Å, none of the W7–W7 pairs at 3.79 Å and none of the W5–W7 pairs at 5.86 Å", "energy_meV_per_magnetic_atom": 4.7}, {"order": "the ground state's order (spins opposed in all of the W2–W2 pairs at 2.62 Å, none of the W7–W7 pairs at 3.79 Å and all of the W5–W7 pairs at 5.86 Å)", "energy_meV_per_magnetic_atom": 6.0}]}, "structure": {"cell": {"a": 14.059, "b": 3.788, "c": 17.76, "beta": 110.2}, "sites": [["W", "2m", 0.0264, 0, 0.7762], ["W", "2m", 0.0777, 0, 0.5779], ["W", "2m", 0.1238, 0, 0.0871], ["W", "2m", 0.1973, 0, 0.4144], ["W", "2m", 0.2514, 0, 0.7585], ["W", "2m", 0.2842, 0, 0.9533], ["W", "2m", 0.3506, 0, 0.2782], ["W", "2m", 0.3706, 0, 0.6273], ["W", "2m", 0.4971, 0, 0.8588], ["O", "1a", 0, 0, 0], ["O", "2m", 0.0319, 0, 0.1483], ["O", "2m", 0.0801, 0, 0.4643], ["O", "2m", 0.0867, 0, 0.313], ["O", "2m", 0.1029, 0, 0.697], ["O", "2m", 0.1775, 0, 0.8422], ["O", "2m", 0.2057, 0, 0.0158], ["O", "2m", 0.2302, 0, 0.6391], ["O", "2m", 0.2293, 0, 0.1863], ["O", "2m", 0.2853, 0, 0.3592], ["O", "2m", 0.3022, 0, 0.5184], ["O", "2m", 0.3587, 0, 0.8709], ["O", "2m", 0.3873, 0, 0.7456], ["O", "2m", 0.4119, 0, 0.0345], ["O", "2m", 0.415, 0, 0.1932], ["O", "2m", 0.4941, 0, 0.3547], ["O", "2n", 0.0351, 0.5, 0.7778], ["O", "2n", 0.0775, 0.5, 0.5788], ["O", "2n", 0.1256, 0.5, 0.0861], ["O", "2n", 0.191, 0.5, 0.4188], ["O", "2n", 0.2512, 0.5, 0.7595], ["O", "2n", 0.2841, 0.5, 0.9488], ["O", "2n", 0.3538, 0.5, 0.2803], ["O", "2n", 0.3678, 0.5, 0.63], ["O", "2n", 0.4894, 0.5, 0.8614]], "relaxed_in": "r²SCAN+U (U = 3 eV on W)", "starting_structure": "a measured one from the Crystallography Open Database"}, "ground_state": {"method": "r²SCAN+U", "program": "dft", "energy_above_hull_meV_per_atom": 8}, "notes_on_the_results": {"notes": ["By their coarse meshes of k-points, the list's energies can be several meV off.", "Spins are opposed in all of the W2–W2 pairs at 2.87 Å and in none of the W2–W5 pairs at 3.29 Å. The spins form (1 0 −2) layers 1.3 to 4.5 Å apart, two up and two down. The pairs that O bridges at over 140° are W–O–W at 3.75 Å (167°) and 3.79 Å (172 to 179°), all parallel.", "This is the lowest state found from 18 collinear starts. The list's distances and energies, per magnetic atom, are from rougher runs with fewer k-points, on the structure relaxed from parallel spins. With the two compared states relaxed and with the full k-points, this state lies 8.8 meV per magnetic atom below parallel spins. The order that is lowest in the list has no final run to set against this one, so the pattern of the opposed spins is in doubt. The list leaves out further states, from +11.1 up. The atoms that count as magnetic here are 1/3 of the W.", "This order ends lower than in the list, after a relaxation that shifts atoms by up to 0.12 Å.", "The electrons with a U may settle in several states, and this is the lowest that a search found in this cell.", "The ground state's Fermi level lies about 1.1 eV above a gap of about 0.5 eV, with 8 electrons between them for every 67 atoms.", "A further run with spin–orbit coupling didn't finish.", "The crystal comes out as a metal with its U, which suits insulators: a U favours moments, and an order of charges or orbitals that would open a gap can be missed.", "The ground state leaves out spin–orbit coupling, which is strong on W, and can change or remove the moments, and with them the order and any gap.", "A U works against bonds between atoms of Mo or W, and favours moments in their place: in our tests with r²SCAN, it removed the pairs of MoO₂'s measured structure, and took the real La₂Mo₂O₇ from 9 to 67 meV per atom above the hull. Here such atoms have moments and lie near enough to bond, so those moments, the structure and any gap may be false, and the crystal may seem more stable than it is."]}}